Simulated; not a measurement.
{"material": "amorphous Hf₄₀Y₂₈Ta₂₇La₅ oxide", "nominal_atomic_percent": {"Hf": 13.47, "La": 1.68, "O": 66.33, "Ta": 9.09, "Y": 9.43}, "how_its_cells_were_made": "The learned potential PET-MAD-S 1.6 cooled 6 melts of about 99 atoms (starting temperature 4200 to 4500 K) at 93 to 99 K/ps, with its pressure corrected to DFT's, to 45% of their starting temperature, and then to 300 K in a few ps. VASP, in r²SCAN+rVV10 without spin, then relaxed each glass's atoms and volume at 0 K. Springs kept the hot anions from pairing. So fast a quench leaves more disorder than a real glass has, and the composition may really crystallise or unmix.", "cell": "Number 3 of 6. One cell's values scatter about the glass's.", "atoms_in_the_cell": {"Hf": 13, "La": 2, "O": 65, "Ta": 9, "Y": 9}, "structure": {"method": "A learned potential's quench, last relaxed in r²SCAN+rVV10 by our DFT code.", "cubic_cell_side_angstrom": 11.07, "positions_angstrom": {"Hf": [[9.25, 8.28, 3.57], [6.4, 6.08, 4.82], [8.36, 1.11, 8.29], [6.88, 10.32, 2.27], [1.35, 8.66, 3.09], [3.47, 0.57, 1.27], [3.42, 1.98, 7.63], [9.84, 0.47, 3.09], [5.28, 10.69, 9.82], [9.01, 1.84, 0.3], [5.45, 4.52, 7.39], [10.7, 6.38, 1.33], [4.42, 8.63, 3.8]], "La": [[6.87, 9.04, 6.88], [3.08, 9.53, 7.02]], "O": [[6.28, 5.13, 9.16], [6.23, 8.41, 2.84], [9.5, 0.23, 10.0], [2.59, 9.25, 4.59], [9.68, 4.8, 8.17], [10.69, 9.7, 2.92], [4.16, 4.71, 11.02], [1.26, 5.01, 8.42], [3.15, 7.55, 2.59], [1.54, 5.43, 1.09], [7.15, 5.51, 6.66], [8.88, 10.56, 6.96], [6.97, 10.75, 8.68], [4.92, 1.31, 0.02], [3.26, 3.83, 6.79], [10.26, 1.74, 7.95], [0.02, 7.13, 3.29], [5.18, 7.64, 5.34], [0.88, 10.52, 7.42], [9.75, 7.13, 10.82], [7.05, 7.61, 10.53], [9.71, 5.11, 4.71], [7.11, 4.02, 4.44], [5.11, 6.94, 0.96], [7.62, 2.08, 6.67], [6.45, 0.91, 3.69], [2.98, 7.26, 10.63], [7.51, 2.78, 1.19], [3.69, 0.23, 8.58], [4.14, 5.98, 7.95], [8.92, 2.17, 3.9], [6.56, 10.15, 0.25], [3.88, 9.93, 0.04], [6.49, 5.81, 2.86], [8.34, 10.15, 3.84], [5.06, 10.17, 5.4], [0.27, 3.39, 6.35], [2.0, 1.43, 0.29], [1.27, 9.63, 9.84], [8.26, 8.74, 1.59], [7.45, 5.33, 0.55], [10.59, 1.63, 1.64], [0.86, 8.04, 1.11], [8.83, 6.59, 2.4], [1.97, 7.48, 7.14], [10.18, 4.42, 1.44], [5.04, 8.89, 8.57], [1.75, 5.42, 5.29], [2.13, 10.09, 1.77], [3.54, 1.67, 3.07], [3.77, 4.74, 2.68], [5.12, 2.79, 8.41], [1.7, 2.34, 8.53], [3.19, 0.99, 5.85], [7.86, 2.43, 9.69], [8.41, 7.71, 8.13], [8.48, 0.3, 1.52], [8.0, 7.51, 5.06], [4.71, 10.48, 2.79], [1.19, 3.35, 3.47], [10.75, 2.91, 10.24], [5.24, 2.33, 5.28], [10.4, 8.57, 5.51], [4.83, 5.05, 5.43], [10.86, 0.46, 4.89]], "Ta": [[0.29, 4.31, 4.79], [11.03, 3.46, 8.38], [4.55, 0.7, 4.45], [10.57, 10.31, 6.21], [7.01, 7.07, 1.41], [7.29, 2.27, 4.86], [2.23, 8.89, 0.11], [2.42, 5.7, 7.17], [3.44, 5.84, 1.25]], "Y": [[5.97, 3.36, 10.66], [8.25, 4.37, 2.5], [3.44, 3.67, 4.46], [8.34, 5.92, 9.65], [5.03, 6.97, 9.77], [9.23, 6.45, 6.55], [0.97, 3.22, 1.17], [8.55, 9.24, 10.52], [0.7, 0.64, 9.54]]}}, "density": {"method": "The volume that VASP's r²SCAN+rVV10 gave after the learned potential's quench.", "known_error": "It was 4% from the measured density (root mean square) in 45 oxide glasses and dense films.", "g_per_cm3": 7.43}, "thermal_conductivity": {"method": "Calculated by the harmonic theory of Allen and Feldman, in r²SCAN+rVV10 without spin, by our plane-wave PAW DFT code. That relaxed the cell's atoms again at its volume, to 0.003 eV/Å, and found its force constants by perturbation theory, at 500 eV and Γ. They were interpolated to 4×4×4 wavevectors, with the long-ranged forces of the Born charges. A mode's diffusivity sums its couplings to the others by the heat flux, and we gave that sum's delta function a Gaussian's standard deviation of 1.1 meV, which is four spacings of the lower half of the modes. The modes have Bose–Einstein statistics, and the structure is frozen at every temperature. Anharmonicity, the long free paths of sound waves, any electrons' heat and a film's interfaces are left out.", "known_error": "It usually reads low, and it failed its check on films. For about 55 bulk oxide glasses at room temperature, it gave a median 0.8 of the measured value, and 0.65 to 1.1 for eight in ten. About a quarter of those were measured as diffusivities, which we multiplied by our own heat capacities. For 19 oxide and nitride films the median was 0.8 too, but that range was 0.5 to 1.6, and it predicted the changes between one laboratory's films no better than assuming none. In–Zn and In–Ga–Zn oxides read 0.45 to 0.75, and no oxide of Hf or Zr could be checked. Other temperatures are nearly unchecked, and the cold values can be much lower still, as Si₃N₄'s was at 100 K.", "at_300_k_w_per_m_k": 0.734, "along_x_y_and_z_at_300_k_w_per_m_k": [0.746, 0.745, 0.711], "by_temperature_w_per_m_k": {"100 K": 0.38, "150 K": 0.514, "200 K": 0.612, "250 K": 0.683, "300 K": 0.734, "400 K": 0.798, "500 K": 0.834, "600 K": 0.856}}, "dielectric_response": {"method": "Perturbation theory in r²SCAN+rVV10 by our DFT code, on a shifted 2×2×2 mesh, with the ions' part from the harmonic modes at Γ. One soft mode can dominate that part in a cell.", "known_error": "These weren't themselves checked against measurements. In 356 oxide cells both constants were a median 2% above those of a method in VASP, whose static constant erred by about 25% against measured oxides. That one was 1.6 to 1.8 times too high for five of nine films with much La or Zr, and only 0.4 to 0.6 of the four highest measured constants, those of Nb₂O₅, SrTa₂O₆, LaLuO₃ and a bismuth borate.", "electronic_dielectric_constant": 4.04, "static_dielectric_constant": 16.8, "mean_born_charges_e": {"Hf": 4.92, "La": 4.34, "O": -2.4, "Ta": 5.31, "Y": 3.96}}, "run_times": ["r²SCAN+rVV10 relaxation, perturbation theory with a field and Allen–Feldman sums in our DFT code (98 atoms): 708 s on 16 vCPUs (AMD EPYC)."]}